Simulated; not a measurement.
{"property": "formation energy and charge levels of a defect in a 2D semiconductor or insulator", "host": "monolayer MoS₂ (2H) under 2% biaxial tension", "formula": "MoS2", "defect": "an adatom of Pt", "symbol": "Pt_ad", "series": ["Adatoms on monolayer MoS₂ under 2% biaxial tension, with what is put in changing", "Pt_ad in monolayer MoS₂, with the biaxial strain changing"], "method": "Plane-wave PAW DFT in our DFT code, on a free-standing monolayer that repeats only in its plane, with no symmetry and no vibrations. r²SCAN+rVV10 made 92 rough relaxations in a cell of 48 sites at one k-point, from different sites, remade bonds, random moves and net spins, and from the lowest neutral shapes among 120 relaxations in a learned potential. The search had no starts from the learned potential PET-MAD. In 3,051 other cases its starts gave a neutral form over 0.1 eV (4% of a typical gap) below the other first starts' in 1.0%, and such a form of another defect in 2.4%. That test covered only neutral states. r²SCAN+rVV10 relaxed the lowest few at each charge in the main cell of 108 sites at Γ, and HSE06, which has no dispersion here, relaxed the lowest few of those, and each charge's shape at the next. r²SCAN+rVV10 also tried HSE06's lowest. rev-vdW-DF2 relaxed only r²SCAN+rVV10's lowest, or failing that HSE06's. Each of these three functionals has its own lattice, which is strained and held. Forces were brought under 0.025 eV/Å. The charges from −2 to +2 were tried. The screened hybrid is a single point on HSE06's structure. It is r²SCAN with a share of exact exchange that follows the sheet's calculated screening, from 6% at short range to 100% at long range. Spin–orbit coupling is only in the values that name it, which are single points with any moment along the normal. Each listed charge's lowest state in the main cell was tested by our DFT code's search for lower electronic states. A charged cell is corrected to a lone defect by our own form of the dielectric-slab correction (after Komsa and others, Phys. Rev. X 4, 031044), with r²SCAN+rVV10's static polarisabilities and the far atoms' potentials.", "lab_check_and_known_error": "This kind missed its lab check for levels, sites and ionisation energies, and passed it for the type of doping. The levels were measured by tunnelling in Mo and W dichalcogenides on substrates, while these sheets are free, and are themselves uncertain by 0.1 to 0.35 eV. With spin–orbit shifts added, HSE06's one-electron levels missed 21 measured depths by 0.30 eV on average (14% of the gap, against a mark of 10%), mostly by being shallower, and ordered 87% of clearly different pairs rightly. Its charge transition levels missed 12 by 0.29 eV (15%), the screened hybrid's by 0.27 (14%), and both ordered only 55% rightly. HSE06 had the measured type of doping in 24 of 26 cases, and the site, shape or spin in 10 of 14, some of them measured on thicker crystals, and two hosts' ionisation energies missed by 3% on average. Before doubtful measurements were set aside those were 25 of 29, 10 of 15 and, for three hosts, 6%. No formation energy was checked against a measurement. In r²SCAN+rVV10, and mostly in Mo and W dichalcogenides, a cell about twice as large moved formation energies and levels by 0.02 eV on average (under 1% of the mean energy or gap), though a shallow carrier's can move by 0.2. In that functional VASP repeated 49 formation energies to 0.02 eV on average (0.7% of their mean size), and 99 levels to under 0.01 eV (0.3% of the gap). In 59 cases from across this kind, a search with three times the starts found an HSE06 state that was over 0.1 eV lower (4% of a typical gap) at 10 of 195 charges, by up to 0.85 eV, though at none in a Mo or W dichalcogenide.", "definitions": "A defect counts as named while its guests stay near their sites and no other atom leaves its own by most of a bond. Other defects of the same atoms, such as swaps, weren't searched in full. Charge transition levels are thermodynamic, between the lowest shapes and spins found at each charge, and include the weakly screened energy of charging a sheet in vacuum. Of the band gaps, only the screened hybrid's and G₀W₀'s have that energy too, so a level just beyond another method's edge (a negative depth) can be inside a free sheet's gap. The screened hybrid's depths can be a few tenths of an eV too large, as its gap is mostly wider than G₀W₀'s and lacks spin–orbit coupling. A substrate or a dielectric would narrow the gap, and make donors and acceptors shallower. A carrier spreads over the cell if its mean weight on the outer half of the atoms is over 60% of that on all. A charge that is only such a carrier isn't counted, and a method that doesn't hold a charge has no value for its levels. A defect that is positive at mid-gap acts as a donor, and one that is negative as an acceptor, while a neutral one may still be a deep trap. There two charges are given where a level lies within 0.1 eV, and a neutral defect's spread carrier counts as given up. The screening length is 2π times the in-plane polarisability. One-electron levels are Kohn–Sham eigenvalues above that method's valence band, aligned by the far atoms with no charge correction. They're among the ten bands on either side of the last filled one, less those that spread over the cell. Without spin or spin–orbit coupling each holds two electrons. HSE06's solid reservoirs have r²SCAN+rVV10's cells, which are scaled to its own minimum unless they hold layers, chains or molecules. In a limit that is rich in one of the host's elements, the monolayer sets the other's, and no further compound is considered. A method in which the monolayer is unstable against its elements has no such limits. Heights count from the bent sheet, and nearest atoms are in Å from the defect's middle, with z along the normal. Moments are Hirshfeld's. A small v is a vacancy.", "notes": ["HSE06 suits metals poorly, so its formation energies that rest on metallic Pt are less sure, though the levels don't rest on that. In HSE06, r²SCAN+rVV10 and rev-vdW-DF2 that metal has a cohesion of about 4.9, 6.1 and 5.9 eV an atom.", "In HSE06 the level to the charge +2 lies well inside the valence band, and isn't listed.", "In r²SCAN+rVV10 the level to the charge -1 lies well inside the conduction band, and isn't listed.", "At the charge -2, r²SCAN+rVV10 didn't hold a further electron at the defect."], "host_values": {"lattice_constants_Å": {"HSE06": [3.213], "r²SCAN+rVV10": [3.236], "rev-vdW-DF2": [3.233]}, "bonds_in_HSE06_Å": {"Mo–S": [2.4]}, "band_gap_eV": {"HSE06": 1.75, "screened hybrid": 2.24, "r²SCAN+rVV10": 1.29, "rev-vdW-DF2": 1.31, "r²SCAN+rVV10 with spin–orbit coupling": 1.29}, "valence_band_from_the_vacuum_eV": {"HSE06": -6.28, "screened hybrid": -6.51, "r²SCAN+rVV10": -6.02, "rev-vdW-DF2": -6.06, "r²SCAN+rVV10 with spin–orbit coupling": -6.01}, "static_screening_length_in_r²SCAN+rVV10_Å": 43.9, "formation_energy_eV_per_formula_unit": {"HSE06": -2.88, "r²SCAN+rVV10": -2.74, "rev-vdW-DF2": -2.64}}, "formation_energy_when_neutral_eV": {"from fcc Pt": {"HSE06": 2.46, "r²SCAN+rVV10": 2.84, "rev-vdW-DF2": 2.67}}, "energy_released_as_the_free_neutral_atom_joins_the_sheet_eV": {"HSE06": 2.39, "r²SCAN+rVV10": 3.26, "rev-vdW-DF2": 3.23}, "charge_with_the_Fermi_level_at_mid_gap": {"HSE06": "0", "screened hybrid": "0", "r²SCAN+rVV10": "0", "rev-vdW-DF2": "0"}, "charges_stable_within_the_gap": {"HSE06": [0], "screened hybrid": [1, 0]}, "charge_transition_levels": [{"transition": "(+1/0)", "from_the_vacuum_eV": {"HSE06": -6.33, "screened hybrid": -6.33, "r²SCAN+rVV10": -6.24, "rev-vdW-DF2": -6.3, "r²SCAN+rVV10 with spin–orbit coupling": -6.21}, "above_the_valence_band_eV": {"HSE06": -0.05, "screened hybrid": 0.18, "r²SCAN+rVV10": -0.22, "rev-vdW-DF2": -0.24, "r²SCAN+rVV10 with spin–orbit coupling": -0.2}, "below_the_conduction_band_eV": {"HSE06": 1.8, "screened hybrid": 2.06, "r²SCAN+rVV10": 1.52, "rev-vdW-DF2": 1.55, "r²SCAN+rVV10 with spin–orbit coupling": 1.49}}], "agreement_of_the_methods": "HSE06, r²SCAN+rVV10 and rev-vdW-DF2 agree on the sign of the formation energy from the elements, and span 0.38 eV, or 13% of the largest. HSE06, screened hybrid, r²SCAN+rVV10 and rev-vdW-DF2 agree on its charge at mid-gap. From the vacuum, the 4 functionals' (+1/0) levels span 0.09 eV, or 5% of HSE06's gap.", "states": [{"charge": 1, "method": "HSE06", "net_spin_μB": 1, "structure": "One Pt lies 1.22 Å beyond the sheet's outer plane of atoms, in line with a site of Mo along the normal, with 3 S at 2.32 Å and 1 Mo at 2.69 Å.", "largest_moments_μB": ["Pt 0.25", "Mo 0.08", "Mo 0.08", "Mo 0.08", "Mo 0.08", "Mo 0.08", "Mo 0.08"], "Bader_charges_e": ["Pt +0.14"], "one_electron_levels_in_the_gap_eV": {"HSE06": ["0.47: down, empty, 44% on Mo, 36% on S, 20% on Pt"], "r²SCAN+rVV10 with spin–orbit coupling": ["0.14: empty"]}, "charge_correction_eV": 0.8, "nearest_atoms": ["Pt 0.00 0.00 2.81", "S 0.01 1.98 1.60", "S -1.71 -1.00 1.60", "S 1.72 -1.00 1.60", "Mo 0.00 0.00 0.11"]}, {"charge": 0, "method": "HSE06", "net_spin_μB": 0, "structure": "One Pt lies 1.20 Å beyond the sheet's outer plane of atoms, in line with a site of Mo along the normal, with 3 S at 2.30 Å and 1 Mo at 2.69 Å.", "Bader_charges_e": ["Pt +0.05"], "one_electron_levels_in_the_gap_eV": {"HSE06": ["0.15: filled, 50% on Mo, 36% on S, 14% on Pt"], "r²SCAN+rVV10 with spin–orbit coupling": ["0.16 (×2): filled"]}, "nearest_atoms": ["Pt 0.00 0.00 2.79", "S 0.00 1.99 1.64", "S -1.73 -1.00 1.64", "S 1.73 -1.00 1.64", "Mo 0.00 0.00 0.10"]}], "lowest_neutral_shapes_of_the_search": [{"method": "r²SCAN+rVV10, roughly, in the small cell", "above_the_lowest_eV": 0.0, "net_spin_μB": 0, "structure": "One Pt lies 1.17 Å beyond the sheet's outer plane of atoms, in line with a site of Mo along the normal, with 3 S at 2.29 Å and 1 Mo at 2.68 Å."}, {"method": "r²SCAN+rVV10, roughly, in the small cell", "above_the_lowest_eV": 0.55, "net_spin_μB": 0, "structure": "One Pt lies 2.02 Å beyond the sheet's outer plane of atoms, in line with a site of S along the normal, with 1 S at 2.05 Å."}, {"method": "r²SCAN+rVV10, roughly, in the small cell", "above_the_lowest_eV": 0.62, "net_spin_μB": 0, "structure": "One Pt lies 0.85 Å beyond the sheet's outer plane of atoms, in a hollow, with 3 S at 2.23 Å and 3 Mo at 2.98 and 3.00 (×2) Å."}, {"method": "r²SCAN+rVV10, roughly, in the small cell", "above_the_lowest_eV": 1.31, "net_spin_μB": 2, "structure": "One Pt lies 1.75 Å beyond the sheet's outer plane of atoms, bridging two atoms, with 2 S at 2.32 Å and 1 Mo at 3.45 Å."}], "run_times": ["r²SCAN+rVV10 single point in our DFT code (48 atoms): 21 s on 4 vCPUs (Intel Xeon).", "r²SCAN+rVV10 rough relaxations of the search, up to eight in turn, in our DFT code, 17 runs (49 atoms): 95 to 1,421 s each on 4 vCPUs (AMD EPYC 9755).", "relaxations with a learned potential, and not DFT (49 atoms): 3 s on one shared H100.", "r²SCAN+rVV10 single point in our DFT code, 5 runs (108 to 109 atoms): 31 to 143 s each on 16 vCPUs (AMD EPYC, AMD EPYC 9755, Intel Xeon).", "r²SCAN+rVV10 relaxation in our DFT code, 10 runs (109 atoms): 102 to 366 s each on 16 vCPUs (AMD EPYC 9755, Intel Xeon 6975P-C).", "HSE06 single point in our DFT code (108 atoms): 9 s on one H200.", "HSE06 relaxation in our DFT code, 3 runs (109 atoms): 13 to 22 s each on one H100.", "HSE06 search for a lower electronic state in our DFT code, 3 runs (109 atoms): 36 to 95 s each on one H100.", "r²SCAN+rVV10 search for a lower electronic state in our DFT code, 3 runs (109 atoms): 285 to 734 s each on 16 vCPUs (AMD EPYC 9755, Intel Xeon 6975P-C).", "screened hybrid single point in our DFT code (108 atoms): 23 s on one H100.", "screened hybrid single point with a search for a lower electronic state in our DFT code, 3 runs (109 atoms): 46 to 125 s each on one H100.", "rev-vdW-DF2 single point in our DFT code (108 atoms): 69 s on 16 vCPUs (Intel Xeon).", "rev-vdW-DF2 relaxation with a search for a lower electronic state in our DFT code, 3 runs (109 atoms): 65 to 247 s each on 16 vCPUs (AMD EPYC 9755, Intel Xeon 6975P-C).", "r²SCAN+rVV10 spin–orbit single point in our DFT code (108 atoms): 21 s on one H100.", "r²SCAN+rVV10 spin–orbit single point with a search for a lower electronic state in our DFT code, 3 runs (109 atoms): 20 to 46 s each on one H100."]}